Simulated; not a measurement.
{"formula": "Co4PdGa5", "space_group": "P4/mmm", "property": "orbital make-up of the electronic states", "method": {"name": "r²SCAN, with Löwdin's projections of the states", "program": "our DFT code", "known_error": "In our tests on 61 crystals, our DFT code and VASP agreed within 0.05 eV on a centre and 1 point on a share nine times in ten, but another choice of orbitals often changes a share by 10 to 60% of itself, and typically moves a centre by 0.1 eV, or by 0.3 for an early metal's d and 0.7 for a metal's p."}, "notes": ["Our DFT code projects the states on free atoms' orbitals, made orthogonal by Löwdin's method, and our own script averages over energy, so counts and shares are approximate.", "A shell's centre is the mean energy of the middle 80% of its filled states, over all its element's atoms, and its marks are the means around their 10% and 90% points. Its count includes its share of the bonds, so a formally empty shell has one too.", "Energies are from the Fermi level, and states are counted down to −12 eV, or −17 for Ga 4s and Ga 4p. A shell may have gaps between its marks, so its centre is a mean and needn't be a level. Weight in a distant band can pull a mark far out, and the centre too.", "Densities of states are of both spins, and are converged to about 5%, except beside narrow peaks and in dips. Those at the Fermi level are averaged over about 0.1 eV, so beside a steep edge they take in its tail.", "The rest of the states lies in shells that aren't named, such as most elements' outer s, or in no orbital, as between the atoms. Most metals' empty p shells aren't projected on, so their neighbours' counts and shares take in part of that weight.", "The remaining notes are on the crystal's structure and ground state.", "r²SCAN puts the magnetic metals Cr, Fe and Co too low in energy beside many of their compounds, so one that has been made can seem unstable, most of all where that element is among its competing phases.", "r²SCAN can give a metal moments that are too large, or that the real one lacks, and can choose the wrong order."], "values": {"filled_shells": {"Co 3d": {"electrons_per_atom": 8.0, "centre_eV": -1.85, "lower_mark_eV": -3.9, "upper_mark_eV": -0.7}, "Pd 4d": {"electrons_per_atom": 9.3, "centre_eV": -3.88, "lower_mark_eV": -6.0, "upper_mark_eV": -2.0}, "Ga 4s": {"electrons_per_atom": 1.0, "centre_eV": -7.84, "lower_mark_eV": -10.8, "upper_mark_eV": -4.2}, "Ga 4p": {"electrons_per_atom": 2.3, "centre_eV": -4.62, "lower_mark_eV": -9.2, "upper_mark_eV": -1.4}}, "states_at_the_fermi_level_per_eV_per_atom": 0.34, "mean_states_per_eV_per_atom_in_ranges_from_the_fermi_level": {"−1.5 to 0 eV": 1.05, "−0.3 to 0 eV": 0.38, "0 to 0.3 eV": 0.3, "0 to 1.5 eV": 0.42}, "shares_at_the_fermi_level_percent": {"Co 3d": 62, "Ga 4p": 22, "Pd 4d": 7, "Ga 4s": 3, "the rest": 7}, "states_at_the_fermi_level_per_eV_per_atom_of_its_element": {"Co 3d": 0.53, "Pd 4d": 0.23, "Ga 4s": 0.021, "Ga 4p": 0.15}}, "structure": {"cell": {"a": 2.907, "c": 14.487}, "sites": [["Co", "2g", 0, 0, 0.2102], ["Co", "2g", 0, 0, 0.4041], ["Pd", "1a", 0, 0, 0], ["Ga", "1d", 0.5, 0.5, 0.5], ["Ga", "2h", 0.5, 0.5, 0.1162], ["Ga", "2h", 0.5, 0.5, 0.3074]], "relaxed_in": "r²SCAN", "starting_structure": "a calculated one from the Alexandria database"}, "ground_state": {"method": "r²SCAN", "program": "our DFT code", "energy_above_hull_meV_per_atom": 28, "magnetic_order": "antiferromagnetic"}, "notes_on_the_results": {"notes": ["Within 1.5 eV of the Fermi level the density of states, per eV and atom and averaged over about 0.1 eV, is highest (1.74) at −1.25 eV. It stays above half of that from −2.12 to −0.63 eV, which reaches beyond those 1.5 eV. Within 1.5 eV of the Fermi level it is lowest (0.28) at +0.25 eV."]}, "run_times": {"this_property": ["Our DFT code, r²SCAN single point with density of states (20 atoms, 432 k-points, 1,587-point k-mesh for the density of states, spin-polarised): 2.3 min on 16 vCPUs (Intel Xeon)."]}}